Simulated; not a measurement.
{"formula": "RbKS2", "space_group": "P-62m", "property": "spin–orbit splittings at the band edges", "method": {"name": "r²SCAN with spin–orbit coupling", "program": "dft", "known_error": "In our tests on 11 semiconductors with no atom heavier than tellurium, r²SCAN's split-off energies were typically 5% under the measured ones (in Carrier and Wei, arXiv:cond-mat/0403409), while its gaps are usually too narrow, and its spin splittings have had only one test against measurement (Sakano et al., arXiv:1205.3005)."}, "notes": ["The bands, and so the gap, were made self-consistent with spin–orbit coupling, with no atom moved.", "The remaining notes are on the crystal's structure and ground state.", "The gap in r²SCAN+rVV10 is typically 20 to 30% too narrow, by our tests."], "values": {"r²SCAN_gap_without_the_coupling_eV": 1.87, "r²SCAN_gap_with_the_coupling_eV": 1.85, "valence_top_at": "Γ", "conduction_bottom_at": "A", "valence_spin_splitting_meV": 0, "valence_spin_splitting_coefficient_α_eV_Å": "under 0.05", "conduction_spin_splitting_meV": 0, "conduction_spin_splitting_coefficient_α_eV_Å": "under 0.05"}, "structure": {"cell": {"a": 8.584, "c": 5.993}, "sites": [["Rb", "3f", 0.363, 0, 0], ["K", "3g", 0.6941, 0, 0.5], ["S", "2e", 0, 0, 0.1778], ["S", "4h", "1/3", "2/3", 0.3225]], "relaxed_in": "r²SCAN+rVV10", "starting_structure": "a calculated one from the Open Quantum Materials Database"}, "ground_state": {"method": "r²SCAN+rVV10", "program": "dft", "energy_above_hull_meV_per_atom": 0, "magnetic_order": "none"}, "notes_on_the_results": {"notes": ["Without the coupling, neither edge is a threefold level that lies clear of the other bands, so no split-off energy is given.", "Spins at the valence edge: the band's two branches lie within 1 meV of each other. Near Γ they have no splitting that is linear in k, or one with a coefficient under 0.05 eV Å. The fit gives about 0.008, which is too small to be resolved here.", "Spins at the conduction edge: the band's two branches lie within 1 meV of each other. Near A they have no splitting that is linear in k, or one with a coefficient under 0.05 eV Å."]}, "run_times": {"this_property": ["r²SCAN single point, 2 runs (12 atoms): 8 s (36 k-points) and 14 s (175 k-points) on 4 vCPUs (Intel Xeon).", "r²SCAN single point with band energies, 2 runs (12 atoms, 36 k-points): 17 s (bands at 12 k-points) and 48 s (bands at 45 k-points) on 4 vCPUs (Intel Xeon).", "r²SCAN+SOC single point with band energies (12 atoms, 36 k-points, with a search for the band edges over many further k-points): 20 s on 16 vCPUs (AMD EPYC).", "Together these used 11 vCPU-minutes."]}}